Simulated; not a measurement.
{"property": "XPS core-level shifts at a defect", "host": "crystalline InGaZnO₄, with Ga and Zn ordered in rows", "formula": "InGaZnO4", "space_group": "P2/m", "defect": "Al on a site of Ga next to an interstitial H", "symbol": "Al_Ga–H_i(+1)", "charge": 1, "series": ["Core-level shifts of Al in crystalline InGaZnO₄, with Ga and Zn ordered in rows", "Core-level shifts of the host's atoms around a guest on a site of Ga next to an interstitial H in crystalline InGaZnO₄, with Ga and Zn ordered in rows"], "method": "Every value is calculated by DFT, and not measured, in the plane-wave PAW program VASP 6.6.1. The cell has 168 sites, on a lattice from r²SCAN in our DFT code, with one mean-value k-point, a cutoff of 410 eV, a finer grid for the density than usual and the PAW files Al_GW, Ga_d_GW, H, In_d, O and Zn. The start is the lowest state of this charge in an earlier search of many sites, shapes and spins, in r²SCAN and HSE06. Its relaxation is in the meta-GGA r²SCAN, as a closed shell. That state's bonds, charges and core levels are used to choose at most three atoms, within 5.5 Å of the defect. On that structure, r²SCAN, the screened hybrid HSE06 and the GGA PBEsol give each one's binding energy as the difference of two total energies (ΔSCF), without and with a whole core hole. Its electron leaves the cell, the valence electrons relax, and the atoms and the other core electrons are held. The hole has no spin, and there is no spin–orbit coupling. Such an energy holds a constant of the PAW file, so only its shift is given, from a reference in the same supercell. Our own code aligns each cell with the perfect one by its far atoms' core levels, and takes out the potential of a charged defect's images, as Kumagai and Oba's point charges (Phys. Rev. B 89, 195205) in the crystal's calculated static permittivity. Bader charges are from critic2, with the smooth valence density summed in the whole density's basins, so they can differ from all-electron ones. The warm-ups start from neutral atoms' density, which in a charged cell draws a harmless warning from VASP's mixer (BRMIX).", "definitions": "A positive shift is to a higher binding energy. It's that between two peaks of one sample, with one Fermi level, in the limit of few defects. A defect that moves the Fermi level also moves all the peaks together, which isn't counted. A charged defect's own potential is counted, with no screening by free carriers or by a nearby defect of the other sign. The initial-state part is from the Kohn–Sham core level in the ground state, and the screening part is the rest, which is negative where the electrons screen the hole better than at the reference. The final state is the one that an SCF with a closed shell reached, and there are no satellites, widths or intensities. Few atoms lie beside a dilute defect, so a shift doesn't show that its peak could be seen. A small v is a vacancy.", "lab_check": "This method missed its lab check, whose mark was a mean miss of 25%. On 36 shifts of a host's atom with one or two known bonds changed, r²SCAN's mean miss was 0.63 eV, or 56% of the measured shifts' mean size (59% in HSE06 and 52% in PBEsol). Of the 34 that were measured at 0.3 eV or more, it gave 33 the right sign and 1 almost no shift, but it gave the smaller shift of Si–H in silicon the wrong sign. All are lines of O, C, Si, Ge or As, so no metal's line was checked, and none was measured at a lone defect in a bulk crystal. They are of the same bond at a surface, at an interface or in a film, where its strain, screening and charge differ. Our shift was too large in 13 of the 14 where our defect was charged (mostly O–H), and too small in 15 of the 22 where it was neutral. On 6 shifts between two forms of a guest, mostly in heavily doped or implanted samples, r²SCAN's mean miss was 2.55 eV (89%), with every sign right. Most of that miss is from two shifts in SiO₂ between forms of opposite charge, which it made about 2.5 times too large.", "known_error": "In our tests in r²SCAN, a cell about twice as large moved 35 shifts at 16 charged defects by a mean 0.02 eV (1.5% of their mean size) and at most 0.08, and 12 shifts at 6 neutral ones by a mean 0.04 eV (6%) and at most 0.15, at a deep defect in silicon. A cutoff of 600 eV with harder PAW files for the light elements moved 20 shifts by a mean 0.01 eV (0.7%). Like atoms' core levels in the perfect cells differ by up to 0.04 eV, and mostly by under 0.01, so a shift of under 0.1 eV means little. Searching 61 defects again, with three times the random moves, found a lower state at 7 of their 183 stable charges (4%).", "notes": ["H has no core level.", "In our tests on a few gas molecules, the frozen core of this PAW file for Al put two Al 2p shifts a mean 0.15 eV (12%) off all-electron ΔSCF's in PySCF."], "lines": [{"line": "Al 2p", "atom": "Al1", "which": "the defect's own Al", "neighbours_in_r²SCAN": "5 O at 1.80 to 2.02 Å", "Bader_charge_in_r²SCAN_e": 2.5, "against": "the line of Al_Ga(0) in the same crystal", "shift_eV": {"r²SCAN": 0.65, "HSE06": 0.67, "PBEsol": 0.61}, "agreement_between_methods": "The three methods agree on the sign. They span 0.06 eV, or 9% of their mean size.", "parts_in_r²SCAN_eV": {"initial_state": 0.62, "screening": 0.03}, "alignment_and_images_included_in_r²SCAN_eV": 0.29, "reference_sites_in_r²SCAN": [{"neighbours": "5 O at 1.80 to 2.08 Å", "Bader_charge_e": 2.5}]}, {"line": "O 1s", "atom": "O3", "which": "an O that is bonded to H, and is on or near a site of its own, 1.0 Å from the nearest part of the defect", "neighbours_in_r²SCAN": "1 H at 0.97 Å, 1 Al at 1.86 Å and 2 Zn at 2.11 to 2.12 Å", "Bader_charge_in_r²SCAN_e": -1.41, "against": "the line of O on the same kind of site in the perfect crystal", "shift_eV": {"r²SCAN": 2.38, "HSE06": 2.41, "PBEsol": 2.14}, "shift_from_the_mean_line_of_all_its_sites_eV": {"r²SCAN": 2.45, "HSE06": 2.47, "PBEsol": 2.24}, "agreement_between_methods": "The three methods agree on the sign. They span 0.27 eV, or 12% of their mean size.", "parts_in_r²SCAN_eV": {"initial_state": 1.57, "screening": 0.81}, "alignment_and_images_included_in_r²SCAN_eV": 0.28, "reference_sites_in_r²SCAN": [{"is_this_atom's": true, "share": 0.25, "neighbours": "2 Ga at 1.88 to 2.15 Å and 2 Zn at 1.97 to 1.98 Å", "Bader_charge_e": -1.3, "shift_from_the_mean_eV": 0.07}, {"share": 0.25, "neighbours": "2 Ga at 1.89 to 1.90 Å and 2 Zn at 1.99 to 2.34 Å", "Bader_charge_e": -1.3, "shift_from_the_mean_eV": 0.27}, {"share": 0.25, "neighbours": "1 Zn at 1.98 Å and 3 In at 2.15 to 2.17 Å", "Bader_charge_e": -1.28, "shift_from_the_mean_eV": -0.24}, {"share": 0.25, "neighbours": "1 Ga at 1.94 Å and 3 In at 2.21 to 2.23 Å", "Bader_charge_e": -1.3, "shift_from_the_mean_eV": -0.1}]}, {"line": "Zn 2p", "atom": "Zn10", "which": "of the Zn at and around the defect, the one with the largest initial-state shift, which is on or near a site of its own, 2.2 Å from the nearest part of the defect", "neighbours_in_r²SCAN": "5 O at 1.93 to 2.25 Å", "Bader_charge_in_r²SCAN_e": 1.33, "against": "the line of Zn in the perfect crystal", "shift_eV": {"r²SCAN": 0.71, "HSE06": 0.72, "PBEsol": 0.66}, "agreement_between_methods": "The three methods agree on the sign. They span 0.06 eV, or 9% of their mean size.", "parts_in_r²SCAN_eV": {"initial_state": 0.69, "screening": 0.02}, "alignment_and_images_included_in_r²SCAN_eV": 0.27, "reference_sites_in_r²SCAN": [{"neighbours": "5 O at 1.97 to 2.34 Å", "Bader_charge_e": 1.33}]}], "structure_in_r²SCAN": {"shape": "One Al lies on a 5-fold site of Ga, with 5 O at 1.80 to 2.02 Å and 1 H at 2.23 Å. One H lies between the sites, with 1 O at 0.97 Å. Those two atoms are 2.23 Å apart.", "largest_force_eV_per_Å": 0.03, "triplet_above_the_closed_shell_at_this_structure_and_k_point_eV": 2.59, "nearest_and_most_shifted_atoms": {"columns": "atom, x, y and z (Å from the defect's middle), Bader charge (e), and initial-state shift (eV; Al 2p, Ga 2p, In 3d, O 1s and Zn 2p) from its own site in the perfect crystal, or for one of the defect's own atoms from its reference", "rows": ["Al1 -0.877 -0.483 -0.489 +2.50 +0.62", "H2 0.877 0.483 0.489 +0.62 –", "O3 0.732 0.443 -0.470 -1.41 +1.57", "O4 -2.378 0.491 -0.678 -1.44 +0.14", "O5 -0.787 -2.272 -0.675 -1.44 +0.14", "O6 -0.824 -0.452 1.405 -1.42 +0.02", "O7 -0.693 -0.378 -2.498 -1.37 +0.67", "O8 2.472 -0.386 1.563 -1.29 +0.35", "O9 0.881 2.380 1.573 -1.28 +0.34", "Zn10 2.627 -0.503 -0.437 +1.33 +0.69", "Zn11 0.850 2.548 -0.423 +1.33 +0.66", "In12 0.855 0.521 2.785 +1.91 +0.48", "Zn13 -2.461 0.467 -3.039 +1.33 +0.44", "Zn14 -0.847 -2.329 -3.043 +1.33 +0.44", "Zn15 -4.128 -0.461 -0.436 +1.33 +0.25", "Zn16 -2.486 -3.310 -0.428 +1.33 +0.25", "Ga17 0.824 0.499 -3.139 +1.90 +0.63", "O18 2.381 -0.439 -2.669 -1.30 +0.67", "O19 0.787 2.315 -2.669 -1.30 +0.65", "O20 0.814 0.495 -4.988 -1.31 +0.54"]}, "references": {"Al_Ga(0)": "One Al lies on a 5-fold site of Ga, with 5 O at 1.80 to 2.08 Å."}, "primitive_cell_Å": ["6.6346 0.0248 0.0275", "-1.6479 2.8543 0.0000", "1.6985 0.9806 8.6074"], "supercell_matrix": [[-2, -3, 1], [0, 3, -1], [-1, -3, -1]], "nearest_image_Å": 13.2}, "run_times": ["r²SCAN relaxation in VASP, with core levels and a triplet's single point, 2 runs (168 to 169 atoms): 2,292 to 3,347 s each on 16 vCPUs (AMD EPYC).", "r²SCAN relaxation of the perfect cell in VASP, with core levels (168 atoms): 1,183 s on 16 vCPUs (AMD EPYC).", "r²SCAN single point in VASP, and its Bader charges in critic2, 3 runs (168 to 169 atoms): 760 to 1,099 s each on 16 vCPUs (AMD EPYC).", "r²SCAN single points without a core hole and with each, in VASP, from a semilocal warm-up, 4 runs (168 to 169 atoms): 1,094 to 2,516 s each on 16 vCPUs (AMD EPYC, Intel Xeon).", "HSE06 single point without a core hole, in VASP, from a semilocal warm-up, 3 runs (168 to 169 atoms): 3,166 to 4,202 s each on 16 vCPUs (AMD EPYC, Intel Xeon).", "HSE06 single point with a core hole, in VASP, from a semilocal warm-up, 9 runs (168 to 169 atoms): 2,747 to 3,892 s each on 16 vCPUs (AMD EPYC, Intel Xeon).", "PBEsol single points without a core hole and with each, in VASP, from a semilocal warm-up, 4 runs (168 to 169 atoms): 739 to 3,202 s each on 16 vCPUs (AMD EPYC).", "PBEsol single point without a core hole, in VASP, from a semilocal warm-up (168 atoms): 293 s on 16 vCPUs (AMD EPYC)."]}